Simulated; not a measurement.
{"formula": "V6Si5", "space_group": "Ibam", "property": "core-level shift in X-ray photoemission", "of": {"line": "V 2p", "reference": "vanadium, in space group 229"}, "method": {"name": "r²SCAN without spin–orbit coupling, with a core electron lifted to the Fermi level on one atom in a supercell of 88 atoms, and the valence electrons relaxed (ΔSCF). Our own script subtracts the reference crystal's result", "program": "VASP 6.6.1", "known_error": "Our only tests on magnets were ten lines of Fe, Co, Ni, NiO, Co₃Sn₂S₂, CuBi₂O₄ and VN (to which r²SCAN gives moments), of which divalent Cu's lay 1.5 eV below the measured one, and the others from 0.7 below to 0.4 above, while in ionic oxides without moments most lines were about 1 eV too high."}, "notes": ["The sites of V are numbered as the structure lists them, and a value without a site is the mean over its atoms.", "A positive shift is a higher binding energy than the reference's. The initial-state part is from the level's depth in the ground state, and the screening part is positive where the hole is screened less well than in the reference. Satellites, vibrations and surfaces are left out.", "The level's depth is from the crystal's own cell, and the screening part from two runs of the supercell with the same settings, with the hole and without. There the hole's atom is a species of its own, and the others may have softer PAW files.", "The reference was calculated at its measured structure.", "The remaining notes are on the crystal's structure and ground state.", "r²SCAN can give a metal moments that are too large, or that the real one lacks, and can choose the wrong order."], "structure": {"cell": {"a": 7.461, "b": 15.864, "c": 4.806}, "sites": [["V", "8g", 0, 0.3107, 0.25], ["V", "8j", 0.1161, 0.1429, 0], ["V", "8j", 0.2466, 0.4349, 0], ["Si", "4a", 0, 0, 0.25], ["Si", "8j", 0.0898, 0.5635, 0], ["Si", "8j", 0.2013, 0.7862, 0]], "relaxed_in": "r²SCAN", "starting_structure": "a measured one from the Crystallography Open Database"}, "values": {"binding_energy_from_the_fermi_level_eV": 512.57, "binding_energy_shift_eV": 0.47, "initial_state_part_eV": 0.45, "screening_part_eV": 0.02, "binding_energy_from_the_fermi_level_by_site_eV": {"V1": 512.41, "V2": 512.97, "V3": 512.31}, "binding_energy_shift_by_site_eV": {"V1": 0.31, "V2": 0.87, "V3": 0.21}, "initial_state_part_by_site_eV": {"V1": 0.25, "V2": 0.76, "V3": 0.32}, "screening_part_by_site_eV": {"V1": 0.06, "V2": 0.11, "V3": -0.11}, "counted_from": "the Fermi level", "reference_counted_from": "the Fermi level"}, "ground_state": {"method": "r²SCAN", "program": "our DFT code", "energy_above_hull_meV_per_atom": 6, "magnetic_order": "ferrimagnetic"}, "notes_on_the_results": {"notes": ["The spins were started in the crystal's ferrimagnetic order. The reference, vanadium, is calculated with no moments allowed, so any shift includes what the moments themselves do. The calculated moment on V, if it is real, would split the line into a multiplet. That is left out, since the level is averaged over both spins, so a spectrum's tallest peak may lie elsewhere. The hole changes its atom's valence moment from 0.0 to 0.9 μB at V1, from 0.9 to 0.2 μB at V2 and from 0.2 to 1.8 μB at V3. A real line then has satellites, and this is the energy of its best screened part."]}, "run_times": {"this_property": ["VASP, r²SCAN ground state with its core levels, 2 runs: 14 s (1 atom, 25×25×25 k-mesh) and 23 min (22 atoms, 320 k-points, spin-polarised) on 16 vCPUs.", "VASP, r²SCAN ΔSCF core-level binding energy from a ground state and a core-hole run, 4 runs: from 2.9 min (27 atoms, 4×4×4 k-mesh) to 1.8 h (88 atoms, 24 k-points, spin-polarised) on 16 vCPUs, summing to 4.6 h.", "Together these used 79 vCPU-hours.", "Its runs, timed or not, include those on its reference."]}}